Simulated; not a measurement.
{"formula": "Co6GeSi", "space_group": "P4/mmm", "property": "magnetic ground state among collinear orders", "method": {"name": "r²SCAN", "program": "dft", "known_error": "On metals of V to Ni other than oxides and halides in our tests, it told rightly whether a magnet has a net moment or is an antiferromagnet in 82 of 96, made strong magnets' net moments 14% too large on average, and gave moments to 13 of 22 that have no magnetic order. Its competing phases and elements may have used one too. Put on one zero, their energies agreed within 0.13 meV per atom in nine of ten, but about one magnetic run in fifty ended in another state."}, "notes": ["The moments are spins alone, and a site's is that within a sphere whose radius is about 0.4 of its atom's shortest bond.", "A label such as Co1 counts that element's sites, in the structure's order.", "Moments that are too large can reverse the polarisation's sign, as they do in iron.", "r²SCAN puts the magnetic metals Cr, Fe and Co too low in energy beside many of their compounds, so one that has been made can seem unstable, most of all where that element is among its competing phases.", "In our tests r²SCAN made most magnetic metals' net moments too large, a few by over half. A weak moment can be several times too large, and even a large one may not be real."], "caution": "Some of these results are doubtful; see the notes after them.", "values": {"magnetic_order": "ferromagnetic", "kind_of_order_is_decided_in_this_method": true, "net_moment_μB_per_formula_unit": 8.89, "magnetisation_T": 1.18, "site_moments_μB": {"Co1": 1.98, "Co2": 1.76, "Co3": 1.44}, "spin_polarisation_at_fermi_level_percent": -29, "list_of_orders": [{"order": "parallel spins", "energy_meV_per_magnetic_atom": 0}, {"order": "spins opposed in none of the Co1–Co3 pairs at 2.40 Å, half of the Co2–Co3 pairs at 2.45 Å and none of the Co3–Co3 pairs at 2.74 Å", "energy_meV_per_magnetic_atom": 94}, {"order": "spins opposed in half of the Co1–Co3 pairs at 2.40 Å, none of the Co2–Co3 pairs at 2.45 Å and all of the Co3–Co3 pairs at 2.74 Å", "energy_meV_per_magnetic_atom": 101}, {"order": "spins opposed in all of the Co1–Co3 pairs at 2.40 Å, half of the Co2–Co3 pairs at 2.45 Å and none of the Co3–Co3 pairs at 2.74 Å (0.8 to 2.0 μB on Co)", "energy_meV_per_magnetic_atom": 233}]}, "structure": {"cell": {"a": 3.951, "c": 5.632}, "sites": [["Co", "1a", 0, 0, 0], ["Co", "1d", 0.5, 0.5, 0.5], ["Co", "4i", 0, 0.5, 0.2435], ["Ge", "1b", 0, 0, 0.5], ["Si", "1c", 0.5, 0.5, 0]], "relaxed_in": "r²SCAN", "starting_structure": "a calculated one from the Open Quantum Materials Database"}, "ground_state": {"method": "r²SCAN", "program": "dft", "energy_above_hull_meV_per_atom": 15}, "notes_on_the_results": {"notes": ["By their coarse meshes of k-points, the list's energies can be several meV off.", "The polarisation is averaged over about 0.1 eV, and is negative since it favours the minority spin.", "This is the lowest state found from 17 collinear starts. The list's distances and energies, per Co, are from rougher runs with fewer k-points, on the structure relaxed from parallel spins. With the two compared states relaxed and with the full k-points, the best other state of short period (spins opposed in none of the Co1–Co3 pairs at 2.40 Å, all of Co2–Co3 at 2.45 Å and none of Co3–Co3 at 2.74 Å) lies 130 meV per Co higher. An order that turns over less often, as with two layers up and two down, or unevenly, as with one spin in four, lies closer to parallel spins, at +76 meV per Co with the full k-points, but isn't counted as the best other state. At least one more order whose period is longer than the shortest in its direction lies closer too, and isn't counted either. The list leaves out further states, from +108 up."]}}